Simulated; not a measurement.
{"formula": "Cu4FeGe2S7", "space_group": "C2", "property": "refractive index and optical absorption", "method": {"name": "r²SCAN by independent particles, moved to HSE06's gap, without excitons, local fields, phonons or spin–orbit coupling", "program": "dft", "known_error": "We have no test on magnets, and in our tests on 54 other crystals with direct gaps over 1.2 eV, it missed the refractive index measured below the gap by 3% on average."}, "notes": ["HSE06 can open a false gap in a magnetic chalcogenide, pnictide or intermetallic compound of V, Cr, Fe, Co or Ni that is really a metal, or make a real gap far too wide: in one of our tests three times the measured one.", "The onsets share the error of HSE06's gap. In our tests on 44 magnetic insulators of 3d metals, HSE06 missed the measured gap, mostly an edge of absorption, by 0.7 eV on average, and was usually too wide.", "The remaining notes are on the crystal's structure and ground state.", "r²SCAN can choose the wrong magnetic order, or give one to a crystal that really has none."], "caution": "Some of these results are doubtful; see the notes after them.", "structure": {"cell": {"a": 11.71, "b": 5.314, "c": 8.343, "beta": 98.54}, "sites": [["Cu", "4c", 0.1424, 0, 0.4332], ["Cu", "4c", 0.2118, 0.5035, 0.1427], ["Fe", "2a", 0, 0.0108, 0], ["Ge", "4c", 0.0753, 0.5198, 0.7167], ["S", "2b", 0, 0.262, 0.5], ["S", "4c", 0.0705, 0.7559, 0.2168], ["S", "4c", 0.1444, 0.2597, 0.9228], ["S", "4c", 0.2171, 0.7514, 0.6445]], "relaxed_in": "r²SCAN", "starting_structure": "a calculated one from the Open Quantum Materials Database"}, "values": {"refractive_index_at_long_wavelengths": 2.92, "electronic_permittivity": 8.55, "refractive_index_at_589_nm": 3.88, "refractive_index_at_589_nm_by_polarisation": {"at 33° from a": 3.7, "at 20° from b": 3.92, "at 46° from c": 4.01}, "birefringence_at_long_wavelengths": 0.066, "birefringence_at_589_nm": 0.31, "abbe_number": null, "onset_of_direct_absorption_at_1_per_μm_eV": 1.92, "onset_above_band_gap_eV": 0.07, "onset_of_direct_absorption_at_10_per_μm_eV": 2.09, "direct_absorption_at_589_nm_per_μm": 12, "efficiency_of_an_ideal_solar_cell_0.5_μm_thick_by_direct_absorption_percent": 24.1}, "ground_state": {"method": "r²SCAN", "program": "dft", "energy_above_hull_meV_per_atom": 0, "magnetic_order": "antiferromagnetic"}, "notes_on_the_results": {"notes": ["Every transition is moved up by 0.94 eV, which makes the least direct gap 1.85 eV, as in HSE06. That is also its band gap.", "The transition across r²SCAN's least direct gap is weak: its Kane energy 2|p|²/m is 0.02 eV, as a mean over polarisations. The first transition at that point whose mean Kane energy is 1 eV or more lies 3.02 eV higher.", "Some polarisation reaches 1 per μm at 1.87 eV, and at 1.96 eV all of them do, a spread of 0.09 eV. The first polarisation lies at 46° from b and the last at 19° from a, 43° apart.", "Up to 9 eV, the mean ε₂, smoothed, has peaks of 7.8 at 2.6 eV, 7.0 at 5.4 eV and 7.6 at 6.8 eV.", "Light of 589 nm lies above the direct gap, so the index there is the real part of a complex one, which we haven't tested and which can change fast with the wavelength. The mean index doesn't rise from 656 nm to 486, where it is 3.54 and 3.32, so it has no Abbe number.", "Sunlight (AM1.5G) offers 18.3 mA/cm² above the band gap of 1.85 eV, of which a film 500 nm thick on a mirror, with no reflection at its front, absorbs 16.9. With only the radiative loss of a perfect absorber with that gap, a film's efficiency would be 24.1%. That is as uncertain as the absorption near the edge.", "The shift exceeds the gap that it corrects, so the strength of the absorption near the edge is uncertain. Where that absorption is strong, the index is uncertain too, even at long wavelengths. In a magnet one shift for all transitions is crude, and those within an ion's own shell, which colour many such crystals, are missing.", "The remaining notes are on the crystal's structure and ground state.", "Without a U, the gap in r²SCAN of a compound with moments on an open d shell can be several times too narrow."]}, "run_times": {"this_property": ["HSE06 single point with band energies (28 atoms, 18 k-points, bands at 6 k-points, spin-polarised): 12 min on 32 vCPUs (AMD EPYC).", "r²SCAN single point with independent-particle optics, 2 runs (28 atoms, 96 k-points, spin-polarised): 3.3 min (1 k-point for the optics, 49 empty bands) and 80 min (111 empty bands) on 16 vCPUs (AMD EPYC).", "Together these used 29 vCPU-hours."]}}